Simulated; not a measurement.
{"formula": "Ca2Co2Ga3", "space_group": "C2/m", "property": "electric field gradients and quadrupole couplings", "method": {"name": "r²SCAN", "program": "dft", "known_error": "In our tests on 74 crystals, none a known magnet or with a U, 83 quadrupole couplings lay typically 10% from the measured ones, but small ones can be far off, and in four salts with nearly degenerate d orbitals Fe's Mössbauer splittings were mostly 1.6 to 3 times too large."}, "notes": ["The gradients are for atoms at rest. Vzz is the tensor's principal value of largest size. A coupling is the size of eQVzz/h, for the isotope's tabulated quadrupole moment Q (Stone, IAEA, INDC(NDS)-0833, 2021). A site's number counts its element's sites in the structure's order.", "The gradients are those of the magnetic state, whose order, uneven filling of the orbitals or slight distortion can give a site a gradient or an asymmetry that the structure's symmetry forbids. Where it makes a site's atoms differ, the largest is given. An NQR line leaves out the hyperfine field of that order, which would split it.", "The remaining notes are on the crystal's structure and ground state.", "r²SCAN puts the magnetic metals Cr, Fe and Co too low in energy beside many of their compounds, so one that has been made can seem unstable, most of all where that element is among its competing phases.", "r²SCAN can give a metal moments that are too large, or that the real one lacks, and can choose the wrong order."], "caution": "Some of these results are doubtful; see the notes after them.", "values": {"sites": {"Ca": {"Vzz_1e21_V_per_m2": -3.61, "asymmetry": 0.55, "isotope": "43Ca", "quadrupole_coupling_size_MHz": 3.56, "highest_NQR_line_MHz": 0.739}, "Co": {"Vzz_1e21_V_per_m2": 5.0, "asymmetry": 0.9, "isotope": "59Co", "quadrupole_coupling_size_MHz": 50.7, "highest_NQR_line_MHz": 9.93}, "Ga1": {"Vzz_1e21_V_per_m2": -12.5, "asymmetry": 0.8, "Vzz_axis": "along b", "isotope": "69Ga", "quadrupole_coupling_size_MHz": 51.6, "highest_NQR_line_MHz": 28.4}, "Ga2": {"Vzz_1e21_V_per_m2": 7.89, "asymmetry": 0.39, "Vzz_axis": "along a", "isotope": "69Ga", "quadrupole_coupling_size_MHz": 32.6, "highest_NQR_line_MHz": 16.7}}}, "structure": {"cell": {"a": 10.371, "b": 3.997, "c": 7.224, "beta": 120.4}, "sites": [["Ca", "4i", 0.3571, 0, 0.2347], ["Co", "4i", 0.3866, 0, 0.807], ["Ga", "2a", 0, 0, 0], ["Ga", "4i", 0.1559, 0, 0.4413]], "relaxed_in": "r²SCAN", "starting_structure": "a calculated one from the Alexandria database"}, "ground_state": {"method": "r²SCAN", "program": "dft", "energy_above_hull_meV_per_atom": 122, "magnetic_order": "antiferromagnetic"}, "notes_on_the_results": {"notes": ["By Löwdin's projections, Ga1's p orbital along the axis of Vzz holds 0.99 electrons, and the two across it 0.81 each on average; Ga2's p orbital along the axis of Vzz holds 0.77 electrons, and the two across it 0.85 each on average. These counts move charge from anions to cations, so they compare only between sites with like neighbours, and to about 0.03 electron. In our tests an imbalance of under 0.2 electron followed the gradient poorly.", "At Ca and Co, a coarser mesh of k-points may change the gradient by up to a quarter, or by 0.04 × 10²¹ V/m² where it is small.", "Where the asymmetry is near 1, Vzz's sign and axis say little."]}, "run_times": {"this_property": ["r²SCAN single point with electric field gradients, 2 runs (14 atoms, spin-polarised): 46 s (360 k-points) and 89 s (720 k-points) on 16 vCPUs (AMD EPYC).", "r²SCAN single point (14 atoms, 378 k-points, spin-polarised): 65 s on 16 vCPUs (AMD EPYC).", "Together these used 53 vCPU-minutes."]}}